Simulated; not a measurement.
{"formula": "MgCdPu2O8", "space_group": "Cmmm", "property": "a calculation that gave no result", "of": {"calculation": "the phonons' Boltzmann equation", "settings": {"functional": "r2SCAN", "temperature": 300, "grain": 100}}, "method": {"name": "the phonons' Boltzmann equation, for the crystal as relaxed in r²SCAN", "program": "dft"}, "notes": ["The remaining notes are on the crystal's structure and ground state.", "A partly filled 5f shell has several states in r²SCAN, and a calculation can end in one that is up to 0.1 eV per atom above the lowest, with another gap and another ranking of the magnetic orders.", "r²SCAN puts the filled 5f levels of plutonium too high and the empty ones too low, so the real gap may be much wider than r²SCAN's, as it was by 1.5 to 2 eV in our tests of three dioxides.", "r²SCAN can choose the wrong magnetic order, or give one to a crystal that really has none."], "caution": "The crystal's structure or ground state is in some doubt; see the notes after the results.", "structure": {"cell": {"a": 6.617, "b": 6.833, "c": 6.943}, "sites": [["Mg", "2a", 0, 0, 0], ["Cd", "2d", 0, 0, 0.5], ["Pu", "4l", 0, 0.5, 0.2448], ["O", "4i", 0, 0.3057, 0], ["O", "4j", 0, 0.3163, 0.5], ["O", "8o", 0.2124, 0, 0.2344]], "relaxed_in": "r²SCAN", "starting_structure": "a calculated one from the Alexandria database"}, "ground_state": {"method": "r²SCAN", "program": "dft", "energy_above_hull_meV_per_atom": 13, "magnetic_order": "antiferromagnetic"}, "notes_on_the_results": {"notes": ["The conductivity isn't settled, since in 1 of the first 2 pairs of displaced supercells the electrons settled with other magnetic moments than the crystal's at rest.", "The remaining notes are on the crystal's structure and ground state.", "The ground state's moments on plutonium are the spins alone, without the orbital moments that spin–orbit coupling brings. The real moments on plutonium, and their order, may be quite different, or they may vanish.", "In its magnetic order, a distortion strains the crystal by up to 0.5% and shifts atoms by up to 0.05 Å, which is averaged out in the structure that is given."]}, "run_times": {"this_calculation": ["Drawing of randomly displaced supercells: 2 s on 4 vCPUs (Intel Xeon).", "r²SCAN single point, 3 runs (spin-polarised): from 4.7 min (72 atoms, 2×2×2 k-mesh) to 19 min (120 atoms, 6 k-points) on 16 vCPUs (Intel Xeon), summing to 39 min.", "r²SCAN single point (72 atoms, 2×2×2 k-mesh, spin-polarised): 11 min on 32 vCPUs (Intel Xeon).", "Together these used 16 vCPU-hours."]}}